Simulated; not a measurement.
{"formula": "Cu3AsSe4", "space_group": "I-42m", "property": "barrier to an atom's migration", "of": {"atom": "Cu", "mechanism": "interstitial", "path": "the easiest that leads in all three directions"}, "method": {"name": "r²SCAN in a supercell, on paths from nudged elastic bands in the learned potential PET-MAD", "program": "The DFT code, with UPET 0.3.1 and ASE 3.30 for the paths"}, "notes": ["The barrier is the least energy, above the lowest form of one isolated interstitial, at which the hops that were found join into one network in three directions. The energy to make the interstitial, its binding to other defects, and zero-point motion are left out.", "The potential's own figures, the hops' lengths and the size corrections come from structures that the learned potential PET-MAD relaxed and DFT didn't. The potential was trained on r²SCAN.", "Each energy has its own size correction, for the strain between the defect and its periodic copies, which the potential finds in a cell of 320 atoms.", "An element's sites are numbered in the order in which the structure lists them.", "The search follows a limited number of forms and hops, and can miss a lower path.", "Fixed settings of the search for hops, unless a run says otherwise: BFGS relaxes the defect's forms to 0.015 eV/Å or for 150 steps, whichever comes first. Each hop is first relaxed halfway along, in up to 5 of the roomiest ways past the atoms in between. Only hops that may bear on a barrier, and a few more, get a band, by one of those ways. Another way gets one only if its middle lies below that band's top, so a lower way can be missed. A band starts with 5 to 9 images between its ends, and has springs of 1 eV/Å² and the improved tangent. FIRE moves it to 0.3 eV/Å or for 25 steps, and then, with its top image climbing and looser limits for the others, to 0.04 eV/Å or for 80 steps. A band that passes a resting place is split there. A top image that hasn't settled is then moved on its own, by BFGS. A hop is given up if its ends relax to other places, if over 0.12 eV/Å is left on its top image, or if an atom jumps over 2.2 Å between images. In a larger cell BFGS relaxes each form and saddle to 0.01 eV/Å or for 110 steps, with a saddle kept from moving along its band. Any band still running 120 minutes into the search is stopped, and so is any relaxation at 180 minutes.", "Fixed settings of DFT's correction of a hop: it takes up to 10 quasi-Newton steps, which start from the potential's force constants and move no atom over 0.2 Å. They end once the next is predicted to change the energy by under 0.02 eV, or 0.06 after the last that is allowed, and that change is added. A saddle whose first forces reach 0.15 eV/Å (rms) is also tested by a step off it, if any step is left.", "The remaining notes are on the crystal's structure and ground state.", "r²SCAN puts Cu's and Ag's filled d levels too high, so such a compound's gap is typically 0.6 to 1.1 eV too narrow, and can close."], "caution": "Some of these results are doubtful; see the notes after them.", "structure": {"cell": {"a": 5.566, "c": 11.049}, "sites": [["Cu", "2a", 0, 0, 0], ["Cu", "4d", 0, 0.5, 0.25], ["As", "2b", 0, 0, 0.5], ["Se", "8i", 0.2462, 0.2462, 0.1289]], "relaxed_in": "r²SCAN", "starting_structure": "a calculated one from the Materials Project"}, "values": {"barrier_in_all_three_directions_eV": 0.21, "hops_calculated_in_DFT": [{"between": "form B and form C", "length_Å": 1.57, "direction": "along ⟨221⟩", "saddle_above_the_lowest_form_eV": 0.12}, {"between": "form C and form A", "length_Å": 2.83, "direction": "along ⟨211⟩", "saddle_above_the_lowest_form_eV": 0.15}, {"between": "form B and form C", "length_Å": 2.76, "saddle_above_the_lowest_form_eV": 0.21}, {"between": "form B and form A", "length_Å": 3.86, "direction": "along ⟨201⟩", "saddle_above_the_lowest_form_eV": 0.22}, {"between": "form C and form A", "atoms_move_by_Å": [2.76, 2.24], "saddle_above_the_lowest_form_eV": 0.27}, {"between": "form C and form C", "atoms_move_by_Å": [2.24, 2.24], "saddle_above_the_lowest_form_eV": 0.28}, {"between": "form C and form A", "atoms_move_by_Å": [2.78, 2.32], "saddle_above_the_lowest_form_eV": 0.34}], "energy_above_the_lowest_form_eV": {"form B": 0.0, "form C": 0.03, "form A": 0.04}, "neighbours_of_the_moving_atom": {"at_the_limiting_saddle": "3 Se at 2.41 Å and 1 As at 2.42 Å", "nearest_other_atom_there": "Cu at 2.44 Å", "nearest_Se_there_had_they_not_moved": "2.29 to 2.32 Å"}, "size_correction_in_the_barrier_eV": 0.01, "by_the_learned_potential_alone": {"barrier_in_all_three_directions_eV": 0.29, "energies_along_the_limiting_hop_without_size_correction_eV": [0.1, 0.23, 0.31, 0.29, 0.22, 0.16, 0.13], "limiting_hop_bows_by_Å": 0.5}}, "ground_state": {"method": "r²SCAN", "program": "dft", "energy_above_hull_meV_per_atom": 0, "magnetic_order": "none"}, "notes_on_the_results": {"notes": ["The supercell has 64 atoms and repeats every 11.1 Å, with the crystal's lattice held. The interstitial is neutral, since the crystal comes out as a metal. If the real one has a gap, its interstitial may be charged, and have another barrier.", "As the potential relaxes it, without DFT, the interstitial can rest in several forms. Form A is at (0.00, 0.50, 0.00), with 4 Se at 2.50 Å and 2 As at 2.92 to 2.96 Å. Form B, which is 0.07 eV higher, is at (0.50, 0.50, 0.24), with 4 Se at 2.46 Å and 1 As at 2.84 Å. Form C, which is 0.11 eV higher, is at (0.34, 0.34, 0.33), with 3 Se at 2.38 to 2.42 Å and 2 As at 3.31 to 3.85 Å. Form D, which is 0.30 eV higher, is a pair of Cu atoms 2.43 Å apart, in place of one on a site of Cu1.", "The potential's figures are counted from its own lowest form, which it puts 0.07 eV below the one that is lowest in r²SCAN.", "For the lowest interstitial, the other forms and 3 of the other saddles, DFT's energy is that of a structure which the potential relaxed and DFT didn't, since DFT's forces on it were already small.", "On the potential's interstitial and saddle, r²SCAN found forces of 0.04 eV/Å (rms). Relaxing the saddle in r²SCAN moved atoms by up to 0.20 Å. That took 1 step for the saddle.", "Of 35 candidate hops, the potential has a finished band for 26. With no correction for the cell's size, it has the limiting hop's top at 0.31 eV. The lowest hops that this calculation left to the potential are one from form A to form A, in which 2 atoms move together, by 2.78 and 2.78 Å, with its top at 0.25 eV; one from form A to form D, in which 2 atoms move together, by 2.16 and 1.32 Å, at 0.31 eV; one from form A to form D, in which 2 atoms move together, by 2.52 and 1.32 Å, at 0.31 eV. Those with no finished band include one from form D to form D, in which 2 atoms move, by 2.05 and 2.05 Å, whose roughly relaxed middle lies at 0.49 eV.", "The easiest path, which crosses the crystal in the ab plane, takes 0.15 eV, by a calculation that rests partly on structures which only the potential relaxed.", "In the supercell the potential has 0.19 eV for the saddle that limits its own easiest path, and on the same structures, with no atom moved, a second potential, PET-OMat, has 0.04 eV.", "The remaining notes are on the crystal's structure and ground state.", "Learned potentials relaxed some other structures of this formula and put them higher, and DFT didn't calculate them, so one may still be lower."]}, "run_times": {"this_property": ["The learned potential PET-MAD, relaxations and nudged elastic bands for an interstitial's hops, then single points of the smaller cell in PET-OMat (65 atoms, at least 26 paths, minima and saddles relaxed again with 321 atoms): 19 min on 16 vCPUs (AMD EPYC).", "The learned potential PET-MAD, finite-difference Hessian to precondition DFT's steps, 10 runs (65 atoms): 32 to 46 s each on 4 vCPUs (Intel Xeon), summing to 6.5 min.", "r²SCAN single point, 14 runs (65 atoms, 36 k-points): 1.9 to 2.6 min each on 16 vCPUs (AMD EPYC), summing to 30 min.", "Together these used 13 vCPU-hours."]}}